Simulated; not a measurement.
{"formula": "Sr2NiPt4Si3", "space_group": "P-4m2", "property": "Bader charges", "method": {"name": "r²SCAN, with Bader's analysis of the density", "program": "our DFT code", "known_error": "In our tests on over 100 crystals, our DFT code's and VASP's mean charges of an element differed by 0.01 e in the median, and by about 0.3 e at most, in perchlorates, where our DFT code's match a calculation with all the electrons."}, "notes": ["Sites are numbered by element in the order of the structure's list, and are given only where an element's atoms differ by 0.05 e or more.", "A Bader charge is not an oxidation state: in a salt it's usually smaller, and in an alloy it also counts how the atoms share the space.", "Our own script averages the atoms' charges, and gives any maximum of the density on a bond between two like atoms of a non-metal or metalloid to those atoms.", "Electrons between the atoms, as in an electride, count as an atom's unless the density has a maximum there.", "The values leave out spin–orbit coupling.", "The remaining notes are on the crystal's structure and ground state.", "r²SCAN can give a metal moments that are too large, or that the real one lacks, and can choose the wrong order."], "caution": "The crystal's structure or ground state is in some doubt; see the notes after the results.", "values": {"mean_charges_e": {"Sr": 1.41, "Ni": 0.15, "Pt": -1.34, "Si": 0.8}, "charges_of_unlike_sites_e": {"Pt1": -1.22, "Pt2": -1.21, "Pt3": -1.47, "Si1": 0.61, "Si2": 0.89}, "mean_basin_volumes_Å3": {"Sr": 16.6, "Ni": 13.1, "Pt": 24.0, "Si": 13.1}}, "structure": {"cell": {"a": 4.293, "c": 9.868}, "sites": [["Sr", "2g", 0, 0.5, 0.2428], ["Ni", "1a", 0, 0, 0], ["Pt", "1c", 0.5, 0.5, 0.5], ["Pt", "1d", 0, 0, 0.5], ["Pt", "2g", 0, 0.5, 0.8712], ["Si", "1b", 0.5, 0.5, 0], ["Si", "2g", 0, 0.5, 0.6261]], "relaxed_in": "r²SCAN", "starting_structure": "a calculated one from the Alexandria database"}, "ground_state": {"method": "r²SCAN", "program": "our DFT code", "energy_above_hull_meV_per_atom": 103, "magnetic_order": "antiferromagnetic"}, "notes_on_the_results": {"notes": ["The remaining notes are on the crystal's structure and ground state.", "In its magnetic order, a distortion shifts atoms by up to 0.03 Å, which is averaged out in the structure that is given."]}, "run_times": {"this_property": ["Our DFT code, r²SCAN single point with Bader charges, 2 runs (20 atoms, 256 k-points, spin-polarised): 72 to 82 s each on 16 vCPUs (AMD EPYC)."]}}